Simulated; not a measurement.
{"formula": "VZn15", "space_group": "P-6m2", "property": "Bader charges", "method": {"name": "r²SCAN, with Bader's analysis of the density", "program": "our DFT code", "known_error": "In our tests on over 100 crystals, our DFT code's and VASP's mean charges of an element differed by 0.01 e in the median, and by about 0.3 e at most, in perchlorates, where our DFT code's match a calculation with all the electrons."}, "notes": ["Sites are numbered by element in the order of the structure's list, and are given only where an element's atoms differ by 0.05 e or more.", "A Bader charge is not an oxidation state: in a salt it's usually smaller, and in an alloy it also counts how the atoms share the space.", "Our own script averages the atoms' charges, and gives any maximum of the density on a bond between two like atoms of a non-metal or metalloid to those atoms.", "Electrons between the atoms, as in an electride, count as an atom's unless the density has a maximum there.", "The remaining notes are on the crystal's structure and ground state.", "r²SCAN can give a metal moments that are too large, or that the real one lacks, and can choose the wrong order."], "caution": "The crystal's structure or ground state is in some doubt; see the notes after the results.", "values": {"mean_charges_e": {"V": 0.78, "Zn": -0.05}, "charges_of_unlike_sites_e": {"Zn1": 0.0, "Zn2": 0.07, "Zn3": -0.14, "Zn4": -0.02, "Zn5": -0.07}, "mean_basin_volumes_Å3": {"V": 12.2, "Zn": 14.3}}, "structure": {"cell": {"a": 5.522, "c": 8.606}, "sites": [["V", "1a", 0, 0, 0], ["Zn", "1b", 0, 0, 0.5], ["Zn", "2h", "1/3", "2/3", 0.2502], ["Zn", "3j", 0.5016, 0.4984, 0], ["Zn", "3k", 0.4996, 0.5004, 0.5], ["Zn", "6n", 0.8341, 0.1659, 0.2516]], "relaxed_in": "r²SCAN", "starting_structure": "a calculated one from the Alexandria database"}, "ground_state": {"method": "r²SCAN", "program": "our DFT code", "energy_above_hull_meV_per_atom": 21, "magnetic_order": "antiferromagnetic"}, "notes_on_the_results": {"notes": ["The remaining notes are on the crystal's structure and ground state.", "A non-collinear magnetic order, of which none was calculated, is likely to be lower.", "In its magnetic order, a distortion strains the crystal by up to 0.5% and shifts atoms by up to 0.02 Å, which is averaged out in the structure that is given."]}, "run_times": {"this_property": ["Our DFT code, r²SCAN single point with Bader charges (32 atoms, 480 k-points, spin-polarised): 7.0 min on 16 vCPUs (AMD EPYC)."]}}